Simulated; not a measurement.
{"formula": "Rb6IBr2Cl3", "space_group": "C2/m", "property": "effective masses", "method": {"name": "r²SCAN+rVV10 without spin–orbit coupling or phonons, as the bare bands' conductivity masses, averaged over each edge's carriers at 300 K", "program": "The DFT code and BoltzTraP2 26.3.1", "known_error": "In our tests against HSE06 with spin–orbit coupling, r²SCAN's mean masses were 8% off for the electrons of 12 semiconductors and 13% off for the holes of nine, which were mostly too light."}, "notes": ["A carrier's mass is the harmonic mean over directions.", "The distance to the next band is the least at one k-point, among the states within 0.1 eV of the edge.", "Spin–orbit coupling on its heavy atoms can change the masses markedly.", "Values are capped at 50 mₑ. A heavier mass is only rough, and the interpolation's noise can make it far too light.", "The remaining notes are on the crystal's structure and ground state.", "The gap of a halide in r²SCAN+rVV10 is typically 25 to 35% too narrow, by our tests.", "With spin–orbit coupling a gap in r²SCAN+rVV10 is usually too narrow, so it needn't be nearer the real one than the gap without."], "structure": {"cell": {"a": 20.884, "b": 4.787, "c": 9.59, "beta": 103.4}, "sites": [["Rb", "4i", 0.1643, 0, 0.5891], ["Rb", "4i", 0.1741, 0, 0.0794], ["Rb", "4i", 0.4977, 0, 0.2704], ["I", "2a", 0, 0, 0], ["Br", "4i", 0.3326, 0, 0.6656], ["Cl", "2c", 0, 0, 0.5], ["Cl", "4i", 0.3346, 0, 0.1691]], "relaxed_in": "r²SCAN+rVV10", "starting_structure": "a calculated one from the Alexandria database"}, "values": {"electron_mass_mₑ": 0.4, "electron_masses_by_direction_mₑ": {"at 25° from [10−1]": 0.4, "across that direction": 0.41}, "electron_density_of_states_mass_mₑ": 0.4, "effective_density_of_conduction_states_at_300_K_per_cm3": 6.3e+18, "conduction_bottom_at": "Γ", "distance_to_the_next_conduction_band_eV": 1.05, "hole_mass_mₑ": 2.6, "hole_masses_by_direction_mₑ": {"along b": 0.87, "along c": 50, "normal to the bc plane": "over 50"}, "hole_density_of_states_mass_mₑ": 5.0, "effective_density_of_valence_states_at_300_K_per_cm3": 2.8e+20, "valence_top_at": "Γ", "distance_to_the_next_valence_band_eV": 0.19}, "ground_state": {"method": "r²SCAN+rVV10", "program": "dft", "energy_above_hull_meV_per_atom": 14, "magnetic_order": "none"}, "notes_on_the_results": {"notes": ["Holes, whose edge lies at Γ: 0.87 mₑ along b, 49.8 along c and 2400 normal to the bc plane, with a harmonic mean of 2.56. Their density-of-states mass, with all bands and valleys, is 5.02 mₑ. At the edge's own wavevector, the next band lies 0.27 eV lower. Among the states within 0.1 eV of the edge, that vertical distance falls to about 0.19 eV."]}, "run_times": {"this_property": ["r²SCAN+rVV10 single point with band energies, 5 runs (12 atoms, 24 k-points): from 8 s (bands at 40 k-points) to 29 s (bands at 320 k-points) on 16 vCPUs (Intel Xeon), summing to 95 s.", "BoltzTraP2, band interpolation and Boltzmann transport (12 atoms, 4 bands, 449 irreducible k-points): 6 s on 4 vCPUs (AMD EPYC).", "Together these used 26 vCPU-minutes."]}}